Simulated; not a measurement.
{"formula": "SrP8N14", "space_group": "Cmcm", "property": "effective masses", "method": {"name": "r²SCAN without spin–orbit coupling or phonons, as the bare bands' conductivity masses, averaged over each edge's carriers at 300 K", "program": "The DFT code and BoltzTraP2 26.3.1", "known_error": "We have no test on bands as narrow as its holes', whose masses depend strongly on the functional, and whose real carriers often hop as small polarons, while in our tests the electrons' masses of 12 semiconductors were 8% off HSE06's."}, "notes": ["A carrier's mass is the harmonic mean over directions.", "The distance to the next band is the least at one k-point, among the states within 0.1 eV of the edge.", "The remaining notes are on the crystal's structure and ground state.", "The gap in r²SCAN is typically 20 to 30% too narrow, by our tests."], "values": {"electron_mass_mₑ": 0.9, "electron_masses_by_direction_mₑ": {"along c": 0.49, "along b": 1.3, "along a": 2.0}, "electron_density_of_states_mass_mₑ": 1.2, "effective_density_of_conduction_states_at_300_K_per_cm3": 3.2e+19, "conduction_bottom_at": "Γ", "distance_to_the_next_conduction_band_eV": 0.09, "hole_mass_mₑ": 3.2, "hole_masses_by_direction_mₑ": {"along b": 1.8, "along c": 4.7, "along a": 6.3}, "hole_density_of_states_mass_mₑ": 2.9, "effective_density_of_valence_states_at_300_K_per_cm3": 1.3e+20, "valence_top_at": "Γ", "distance_to_the_next_valence_band_eV": 0.0}, "structure": {"cell": {"a": 8.62, "b": 5.121, "c": 24.476}, "sites": [["Sr", "4a", 0, 0, 0], ["P", "16h", 0.1658, 0.2185, 0.1889], ["P", "16h", 0.1728, 0.4739, 0.5895], ["N", "8f", 0, 0.1247, 0.1706], ["N", "8f", 0, 0.3811, 0.5759], ["N", "8g", 0.2072, 0.2499, 0.25], ["N", "16h", 0.207, 0.2387, 0.0658], ["N", "16h", 0.2069, 0.4928, 0.6587]], "relaxed_in": "r²SCAN", "starting_structure": "a calculated one from the Open Quantum Materials Database"}, "ground_state": {"method": "r²SCAN", "program": "dft", "energy_above_hull_meV_per_atom": 0, "magnetic_order": "none"}, "run_times": {"this_property": ["r²SCAN single point with band energies, 6 runs (46 atoms, 21 k-points): from 19 s (bands at 32 k-points) to 2.2 min (bands at 320 k-points) on 16 vCPUs (AMD EPYC), summing to 6.6 min.", "BoltzTraP2, band interpolation and Boltzmann transport (46 atoms, 7 bands, 453 irreducible k-points): 9 s on 4 vCPUs (Intel Xeon).", "Together these used 1.8 vCPU-hours."]}}